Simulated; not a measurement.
{"formula": "FeNi5Pt2", "space_group": "Pbam", "property": "relaxed structure and formation energy", "method": {"name": "r²SCAN", "program": "dft", "known_error": "On magnetic metals in our tests, it missed measured formation enthalpies by 0.08 eV per atom and volumes by 2% on average. Its competing phases and elements may have used any of our builds. Put on one zero, their energies agreed within 0.13 meV per atom in nine of ten, but about one magnetic run in fifty ended in another state."}, "notes": ["A learned potential took the relaxation's first steps, and DFT finished it. No distortion of lower symmetry was looked for, except any that an order of spins or orbitals brings, so the crystal may be unstable against one.", "The values with spin–orbit coupling rest on a further run, with no atom moved and the spins started along c. All the others leave it out.", "The hull is built from a list of measured and predicted phases of these elements, in the same method. Most of those were relaxed by a learned potential and then loosely by DFT, which in a few left the potential's cell as it was.", "In our tests the cohesive energies of 22 transition metals missed by 0.4 eV per atom on average, and a compound carries its elements' errors in proportion.", "The states at the Fermi level are averaged over about 0.1 eV.", "A label such as Ni1 counts that element's sites, in the structure's order.", "The formation energy is relative to ferromagnetic bcc Fe, ferromagnetic fcc Ni and fcc Pt.", "Our list of phases has no other structure of this formula, so none was compared.", "r²SCAN puts the magnetic metals Cr, Fe and Co too low in energy beside many of their compounds, so one that has been made can seem unstable, most of all where that element is among its competing phases. In our tests, the formation energies of CoSb, Co₂P, Zr₂Co, HfCo₂, FeGe, FeSi and Cr₃Si lay about 0.1 to 0.2 eV per atom above measured ones, but those of Pt's alloys with Cr or Fe (CrPt₃, FePt, FePt₃ and Fe₃Pt) lay about as far below.", "r²SCAN can give a metal moments that are too large, or that the real one lacks, and can choose the wrong order."], "values": {"formation_energy_eV_per_atom": -0.164, "energy_above_hull_meV_per_atom": 2, "cohesive_energy_eV_per_atom": 5.08, "band_gap_eV": 0.0, "states_at_fermi_level_per_eV_per_atom": 0.71, "unenhanced_sommerfeld_coefficient_mJ_per_K2_per_mol_of_atoms": 1.67, "density_g_per_cm3": 12.73, "volume_Å3_per_atom": 12.06, "magnetic_order": "ferromagnetic", "kind_of_order_is_decided_in_this_method": true, "net_moment_μB_per_formula_unit": 7.88, "formation_energy_with_spin_orbit_eV_per_atom": -0.16, "band_gap_with_spin_orbit_eV": 0.0, "states_at_fermi_level_with_spin_orbit_per_eV_per_atom": 0.75, "dimensions_of_bonding": 3, "is_polar": false, "nearest_neighbours_Å": {"Fe–Ni": 2.55, "Ni–Ni": 2.55, "Ni–Pt": 2.56}, "neighbours": {"Fe": "8 Ni (2 at 2.55, 2 at 2.57 and 4 at 2.58 Å) and 4 Pt at 2.58 Å [cuboctahedron]", "Ni1": "6 Ni (4 at 2.57 and 2 at 2.61 Å), 2 Fe at 2.57 Å and 4 Pt at 2.58 Å [cuboctahedron]", "Ni2": "1 Fe at 2.55 Å, 7 Ni at 2.55 to 2.61 Å and 4 Pt (2 at 2.56 and 2 at 2.57 Å) [cuboctahedron]", "Ni3": "6 Ni (2 at 2.55, 2 at 2.57 and 2 at 2.59 Å), 4 Pt at 2.56 to 2.59 Å and 2 Fe at 2.58 Å [cuboctahedron]", "Pt": "10 Ni at 2.56 to 2.59 Å and 2 Fe at 2.58 Å [cuboctahedron]"}, "shortest_distances_of_other_pairs_Å": {"Pt–Pt": 3.63, "Fe–Fe": 3.63}, "lowest_mixture_of_other_formulas": [{"formula": "Ni3Pt", "space_group": "Pm-3m", "share_of_atoms": 0.5, "formation_energy_eV_per_atom": -0.09, "structure_is_from": "the Materials Project"}, {"formula": "FeNi2Pt", "space_group": "P4/mmm", "share_of_atoms": 0.5, "formation_energy_eV_per_atom": -0.242, "structure_is_from": "Alexandria"}], "energy_above_that_mixture_meV_per_atom": 2}, "structure": {"cell": {"a": 5.144, "b": 10.32, "c": 3.635}, "sites": [["Fe", "2a", 0, 0, 0], ["Ni", "2c", 0, 0.5, 0], ["Ni", "4g", 0.0042, 0.2467, 0], ["Ni", "4h", 0.2476, 0.6254, 0.5], ["Pt", "4h", 0.2499, 0.874, 0.5]], "relaxed_in": "r²SCAN", "before_relaxation": {"source": "a calculated one from the Alexandria database", "space_group": "Pbam", "cell": {"a": 5.195, "b": 10.412, "c": 3.655}, "sites": [["Fe", "2a", 0, 0, 0], ["Ni", "2c", 0, 0.5, 0], ["Ni", "4g", 0.0041, 0.2467, 0], ["Ni", "4h", 0.2482, 0.6249, 0.5], ["Pt", "4h", 0.2497, 0.8744, 0.5]]}}, "notes_on_the_results": {"notes": ["The relaxed crystal is itself among the listed phases, one from Alexandria."]}, "run_times": {"relaxation_and_ground_state": ["The learned potential PET-OMat, first guess at the structure, which DFT may not use (16 atoms): 13 s on 4 vCPUs (AMD EPYC).", "r²SCAN single point, 2 runs (16 atoms): 19 s (60 k-points, spin-polarised) and 30 s (240 k-points, light settings) on 4 vCPUs.", "r²SCAN single point, 12 runs (spin-polarised): from 12 s (16 atoms, 240 k-points, light settings) to 91 s (16 atoms, 448 k-points) on 16 vCPUs, summing to 7.3 min.", "r²SCAN relaxation, 2 runs (16 atoms, 210 k-points, spin-polarised, 5 steps): 25 to 33 s each on 16 vCPUs (AMD EPYC).", "r²SCAN single point, 4 runs (32 atoms, spin-polarised, light settings): from 48 s to 20 min (both of those: 120 k-points) on 16 vCPUs, summing to 35 min.", "r²SCAN single point, with its SCF unconverged (32 atoms, 120 k-points, spin-polarised, light settings): 7.3 min on 16 vCPUs (AMD EPYC).", "r²SCAN single point with band energies (16 atoms, 448 k-points, bands at 228 k-points, spin-polarised): 63 s on 16 vCPUs (AMD EPYC).", "r²SCAN single point with density of states (16 atoms, 96 k-points, 768-point k-mesh for the density of states, spin-polarised): 29 s on 16 vCPUs (AMD EPYC).", "r²SCAN+SOC single point with density of states (16 atoms, 96 k-points, 768-point k-mesh for the density of states): 1.8 min on 16 vCPUs (AMD EPYC).", "Together these used 15 vCPU-hours."]}}